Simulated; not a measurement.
{"formula": "PtCu4Au", "space_group": "Pmmm", "property": "Bader charges", "method": {"name": "r²SCAN, with Bader's analysis of the density", "program": "our DFT code", "known_error": "In our tests on over 100 crystals, our DFT code's and VASP's mean charges of an element differed by 0.01 e in the median, and by about 0.3 e at most, in perchlorates, where our DFT code's match a calculation with all the electrons."}, "notes": ["A Bader charge is not an oxidation state: in a salt it's usually smaller, and in an alloy it also counts how the atoms share the space.", "Our own script averages the atoms' charges, and gives any maximum of the density on a bond between two like atoms of a non-metal or metalloid to those atoms.", "Electrons between the atoms, as in an electride, count as an atom's unless the density has a maximum there.", "The values leave out spin–orbit coupling."], "values": {"mean_charges_e": {"Pt": -0.58, "Cu": 0.25, "Au": -0.44}, "mean_basin_volumes_Å3": {"Pt": 17.4, "Cu": 11.0, "Au": 17.9}}, "structure": {"cell": {"a": 2.752, "b": 3.565, "c": 8.086}, "sites": [["Pt", "1a", 0, 0, 0], ["Cu", "2q", 0, 0, 0.3213], ["Cu", "2t", 0.5, 0.5, 0.1663], ["Au", "1h", 0.5, 0.5, 0.5]], "relaxed_in": "r²SCAN", "starting_structure": "a calculated one from the Alexandria database"}, "ground_state": {"method": "r²SCAN", "program": "our DFT code", "energy_above_hull_meV_per_atom": 30, "magnetic_order": "none"}, "run_times": {"this_property": ["Our DFT code, r²SCAN single point with Bader charges (6 atoms, 1,040 k-points): 30 s on 4 vCPUs (AMD EPYC)."]}}